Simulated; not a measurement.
{"formula": "Ti4RhIn3", "space_group": "P4/mmm", "property": "Bader charges", "method": {"name": "r²SCAN, with Bader's analysis of the density", "program": "our DFT code", "known_error": "In our tests on over 100 crystals, our DFT code's and VASP's mean charges of an element differed by 0.01 e in the median, and by about 0.3 e at most, in perchlorates, where our DFT code's match a calculation with all the electrons."}, "notes": ["Sites are numbered by element in the order of the structure's list, and are given only where an element's atoms differ by 0.05 e or more.", "A Bader charge is not an oxidation state: in a salt it's usually smaller, and in an alloy it also counts how the atoms share the space.", "Our own script averages the atoms' charges, and gives any maximum of the density on a bond between two like atoms of a non-metal or metalloid to those atoms.", "Electrons between the atoms, as in an electride, count as an atom's unless the density has a maximum there.", "The remaining notes are on the crystal's structure and ground state.", "r²SCAN can give a metal moments that are too large, or that the real one lacks, and can choose the wrong order."], "structure": {"cell": {"a": 2.947, "c": 16.579}, "sites": [["Ti", "2g", 0, 0, 0.1023], ["Ti", "2g", 0, 0, 0.3699], ["Rh", "1c", 0.5, 0.5, 0], ["In", "1d", 0.5, 0.5, 0.5], ["In", "2h", 0.5, 0.5, 0.238]], "relaxed_in": "r²SCAN", "starting_structure": "a calculated one from the Alexandria database"}, "values": {"mean_charges_e": {"Ti": 1.01, "Rh": -1.55, "In": -0.84}, "charges_of_unlike_sites_e": {"Ti1": 1.18, "Ti2": 0.85}, "mean_basin_volumes_Å3": {"Ti": 12.8, "Rh": 20.9, "In": 24.0}}, "ground_state": {"method": "r²SCAN", "program": "our DFT code", "energy_above_hull_meV_per_atom": 33, "magnetic_order": "antiferromagnetic"}, "run_times": {"this_property": ["Our DFT code, r²SCAN single point with Bader charges (8 atoms, 576 k-points, spin-polarised): 2.8 min on 4 vCPUs (AMD EPYC)."]}}